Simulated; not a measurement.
{"formula": "Nb5ZnSn3", "space_group": "P6_3/mcm", "property": "Mössbauer parameters", "of": {"nucleus": "119Sn"}, "method": {"name": "r²SCAN", "program": "dft", "known_error": "In our tests its isomer shifts missed 27 measured ones by 0.12 mm/s on average, and its splittings were typically a quarter off, and too large for tin(II)."}, "notes": ["The parameters are for atoms at rest. Velocities are for the γ ray of 23.87 keV. The splitting has the sign of eQVzz, for the excited level's tabulated quadrupole moment Q of −132 mb (Stone, IAEA, INDC(NDS)-0833, 2021).", "The isomer shift is against CaSnO₃ or SnO₂, from the density at the nucleus by a straight line that is fitted to the measured shifts of 27 sites. How well it ranks similar crystals hasn't been tested.", "Spin–orbit coupling is left out, which can move the gradients at and beside Sn. In our tests it moved some heavy elements' by next to nothing, and Bi's in Bi₂Se₃ by over half.", "Where the asymmetry is near 1, the signs and Vzz's axis say little."], "values": {"sites": {"Sn": {"isomer_shift_mm_per_s": 1.55, "quadrupole_splitting_mm_per_s": -0.74, "Vzz_1e21_V_per_m2": 8.04, "asymmetry": 0.81, "Vzz_axis": "along c"}}}, "structure": {"cell": {"a": 8.304, "c": 5.582}, "sites": [["Nb", "4d", "1/3", "2/3", 0], ["Nb", "6g", 0.2697, 0, 0.25], ["Zn", "2b", 0, 0, 0], ["Sn", "6g", 0.6131, 0, 0.25]], "relaxed_in": "r²SCAN", "starting_structure": "a guess, made by putting other elements into another crystal's structure, and relaxing or resizing it with learned potentials"}, "ground_state": {"method": "r²SCAN", "program": "dft", "energy_above_hull_meV_per_atom": 0, "magnetic_order": "none"}, "notes_on_the_results": {"notes": ["By Löwdin's projections, Sn's valence shell holds 1.23 s and 2.96 p electrons, of which the p orbital along the axis of Vzz holds 0.93 electrons, and the two across it 1.01 each on average. These counts move charge from anions to cations, so they compare only between sites with like neighbours, and to about 0.03 electron. In our tests an imbalance of under 0.2 electron followed the gradient poorly. In a few test crystals an s electron was worth about +3.6 mm/s of shift, and a p electron −0.4."]}, "run_times": {"this_property": ["r²SCAN single point with electric field gradients (18 atoms, 768 k-points): 23 s on 16 vCPUs (Intel Xeon).", "r²SCAN single point with electric field gradients (18 atoms, 324 k-points): 50 s on 4 vCPUs (Intel Xeon).", "r²SCAN single point (18 atoms, 324 k-points): 77 s on 4 vCPUs (Intel Xeon).", "Together these used 15 vCPU-minutes."]}}